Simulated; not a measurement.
{"material": "amorphous Ge₃₅Sn₁₅Te₃₅Se₁₅", "nominal_atomic_percent": {"Ge": 35.0, "Se": 15.0, "Sn": 15.0, "Te": 35.0}, "how_its_cells_were_made": "A learned potential (a NEP) cooled 6 melts of about 100 atoms (starting temperature 1200 K) at 0.7 to 2.1 K/ps, under 0.3 GPa, and another, PET-MAD, annealed them. VASP, in r²SCAN+rVV10 without spin, then relaxed each glass's atoms and volume at 0 K. The melts were cooled under a load, which was chosen to bring six trial glasses near their measured densities. So fast a quench leaves more disorder than a real glass has, and the composition may really crystallise or unmix.", "cells": 6, "density": {"method": "The volume that VASP's r²SCAN+rVV10 gave after the learned potential's quench.", "known_error": "It was about 4% under the measured density in 32 chalcogenide glasses and films.", "g_per_cm3": 5.56}, "thermal_conductivity": {"method": "Calculated by the harmonic theory of Allen and Feldman, in r²SCAN+rVV10 without spin, by our plane-wave PAW DFT code. That relaxed each cell's atoms again at its volume, to 0.003 eV/Å, and found its force constants by perturbation theory, at 300 eV and Γ. They were interpolated to 4×4×4 wavevectors, with the long-ranged forces of the Born charges. Those forces are left out in cells 1, 2 and 5, where the filled and empty levels at that k-point, which may be a defect's, lie within 0.5 eV, and the levels there are smeared by 0.05 eV. A mode's diffusivity sums its couplings to the others by the heat flux, and we gave that sum's delta function a Gaussian's standard deviation of 0.32 to 0.33 meV, which is four spacings of the lower half of the modes. The modes have Bose–Einstein statistics, and the structure is frozen at every temperature. Anharmonicity, the long free paths of sound waves, any electrons' heat and a film's interfaces are left out.", "known_error": "It usually reads low, and it failed its check on changes. For about 35 chalcogenide glasses and films at room temperature, it gave a median of about 0.75 of the measured value, and 0.6 to 1.15 for eight in ten. Most bulk selenides read about 0.7, as did Ge₂Sb₂Te₅, the best-measured film, while one laboratory's films and two Te-rich glasses mostly read high. It followed the changes among bulk Ge–Ga–Se glasses, but among like tellurides it did worse than assuming none. Other temperatures are unchecked, and many such glasses soften or crystallise below 600 K.", "numerical_tests": "In tests on about ten chalcogenide cells, another k-point moved the value at 300 K by up to 4%, and the recommended 500 eV by about 1% at most. Leaving out the Born charges' forces lowered it by 2 to 6%. VASP's force constants, with our own sum, gave 7% more in one cell. Twice the atoms moved GeSe₂'s by −1 ± 3%.", "at_300_k_w_per_m_k": 0.18, "its_standard_error_over_the_cells": 0.002, "by_cell_at_300_k_w_per_m_k": {"1": 0.176, "2": 0.177, "3": 0.179, "4": 0.182, "5": 0.177, "6": 0.19}, "thermal_diffusivity_at_300_k_mm2_per_s": 0.134, "by_temperature_w_per_m_k": {"100 K": 0.167, "150 K": 0.175, "200 K": 0.178, "250 K": 0.179, "300 K": 0.18, "400 K": 0.181, "500 K": 0.181, "600 K": 0.182}}, "minimum_thermal_conductivity": {"method": "Cahill and Pohl's formula, for comparison, with the speeds of sound from Voigt's averages of VASP's r²SCAN+rVV10 elastic constants. For those a learned potential proposed how the ions follow a strain.", "known_error": "It reads high. For about 35 chalcogenides, the value at 300 K was a median 1.3 times the measured one, and 1.1 to 2.1 for eight in ten. Such cells' Young's moduli average about 14% under the measured ones, so the speeds are probably a little low.", "longitudinal_and_transverse_speeds_km_per_s": [2.65, 1.47], "at_300_k_w_per_m_k": 0.32, "at_high_temperature_w_per_m_k": 0.32}, "thermodynamics": {"method": "Our harmonic sums over the same r²SCAN+rVV10 modes of our DFT code, at constant volume.", "known_error": "They weren't checked against measurements. They leave out anharmonicity, expansion, the glass transition and the configurational entropy.", "heat_capacity_j_per_g_k": {"100 K": 0.197, "150 K": 0.222, "200 K": 0.233, "250 K": 0.239, "300 K": 0.242, "400 K": 0.246, "500 K": 0.247, "600 K": 0.248}, "vibrational_entropy_at_300_k_j_per_k_and_mole_of_atoms": 45.6, "zero_point_energy_mev_per_atom": 20.9}, "vibrations": {"method": "Our sums over the same harmonic r²SCAN+rVV10 modes and Allen–Feldman diffusivities of our DFT code, with the cells pooled. A participation ratio is 1 where all atoms share a mode's energy equally.", "known_error": "They weren't checked against measurements. In four cells of various glasses, VASP's wavenumbers agreed within about 5 cm⁻¹ (root mean square). So small a cell describes the lowest band poorly, and overstates a localised mode's participation ratio.", "columns": ["per cent of the modes", "their mean diffusivity in mm²/s", "per cent of the conductivity at 300 K", "their mean participation ratio at Γ", "per cent of the infrared intensity at Γ, by the Born charges of cells 3, 4 and 6"], "by_wavenumber_per_cm": {"0 to 20": [1.9, 0.615, 9.0, 0.29, 0.2], "20 to 40": [9.7, 0.312, 23.2, 0.45, 3.0], "40 to 60": [14.4, 0.226, 25.0, 0.48, 5.1], "60 to 80": [13.8, 0.167, 17.6, 0.49, 8.8], "80 to 100": [10.7, 0.113, 9.2, 0.38, 9.5], "100 to 120": [9.1, 0.078, 5.4, 0.29, 16.4], "120 to 140": [8.4, 0.071, 4.5, 0.27, 16.3], "140 to 160": [6.9, 0.046, 2.4, 0.21, 10.4], "160 to 180": [6.9, 0.037, 1.9, 0.16, 9.4], "180 to 200": [6.3, 0.026, 1.2, 0.12, 9.0], "200 to 220": [4.6, 0.014, 0.5, 0.08, 4.2], "220 to 240": [3.0, 0.009, 0.2, 0.06, 2.9], "240 to 260": [2.7, 0.005, 0.1, 0.05, 3.8], "260 to 280": [1.4, 0.003, 0.0, 0.04, 1.1], "280 to 300": [0.3, 0.001, 0.0, 0.04, 0.0]}}, "dielectric_response": {"method": "Perturbation theory in r²SCAN+rVV10 by our DFT code, on one shifted k-point, with the ions' part from the harmonic modes at Γ. One soft mode can dominate that part in a cell, so these are medians over cells 3, 4 and 6.", "known_error": "These weren't checked against measurements, and defect levels in a quenched cell's gap can inflate them. In 99 chalcogenide cells the electronic constant was a median 6% above that of a method in VASP, and the static one 9%. In cells 3, 4 and 6, the program warned that the k-points may be too few for this response.", "electronic_dielectric_constant": 19.1, "static_dielectric_constant": 37.1, "mean_born_charges_e": {"Ge": 2.07, "Se": -2.79, "Sn": 3.44, "Te": -2.38}}, "notes_on_the_results": {"remarks": ["1 of the 6 melts showed Bragg peaks at first, and ended amorphous only when cooled again, faster."]}, "run_times": ["r²SCAN+rVV10 relaxation, perturbation theory and Allen–Feldman sums in our DFT code, 3 runs (100 atoms): 946 to 1,105 s each on 16 vCPUs (AMD EPYC).", "r²SCAN+rVV10 relaxation, perturbation theory with a field and Allen–Feldman sums in our DFT code, 3 runs (100 atoms): 1,073 to 1,213 s each on 16 vCPUs (AMD EPYC)."]}